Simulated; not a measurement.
{"formula": "TiV3O8", "space_group": "Cc", "property": "refractive index and optical absorption", "method": {"name": "r²SCAN+U by independent particles, moved to HSE06's gap, without excitons, local fields, phonons or spin–orbit coupling", "program": "dft", "known_error": "We have no test on magnets, and in our tests on 54 other crystals with direct gaps over 1.2 eV, it missed the refractive index measured below the gap by 3% on average."}, "notes": ["HSE06 can hold up moments and open a false gap in a compound that is really a metal, as many with one d electron or a mixed valence are.", "The onsets share the error of HSE06's gap. In our tests on seven magnetic oxides of Ti or V, HSE06's gap was 0.9 to 2.2 eV wider than the measured one.", "The remaining notes are on the crystal's structure and ground state.", "r²SCAN+U can choose the wrong magnetic order, or give one to a crystal that really has none.", "A U can give moments to a compound with one d electron that really has none, as it does the metal SrVO₃, and VO₂, whose ions really pair."], "caution": "Some of these results are doubtful; see the notes after them.", "structure": {"cell": {"a": 12.207, "b": 3.712, "c": 12.876, "beta": 107.42}, "sites": [["Ti", "4a", 0, 0.005, 0], ["V", "4a", 0.0869, 0.0465, 0.2916], ["V", "4a", 0.2915, 0.0505, 0.9815], ["V", "4a", 0.3818, 0.0007, 0.2733], ["O", "4a", 0.0519, 0.4941, 0.7898], ["O", "4a", 0.0569, 0.0002, 0.14], ["O", "4a", 0.1335, 0.0014, 0.4539], ["O", "4a", 0.2467, -0.0047, 0.8243], ["O", "4a", 0.3221, 0.497, 0.4901], ["O", "4a", 0.3248, -0.0005, 0.1399], ["O", "4a", 0.4246, 0.4984, 0.8105], ["O", "4a", 0.4531, 0.0036, 0.9672]], "relaxed_in": "r²SCAN+U (U = 1.4 eV on Ti and 1 eV on V)", "starting_structure": "a calculated one from the Alexandria database"}, "values": {"refractive_index_at_long_wavelengths": 2.36, "electronic_permittivity": 5.55, "refractive_index_at_589_nm": 2.61, "refractive_index_at_589_nm_by_polarisation": {"along b": 2.53, "at 32° from a": 2.6, "at 49° from c": 2.71}, "birefringence_at_long_wavelengths": 0.131, "birefringence_at_589_nm": 0.172, "abbe_number": null, "onset_of_direct_absorption_at_1_per_μm_eV": 2.35, "onset_above_band_gap_eV": 0.44, "onset_of_direct_absorption_at_10_per_μm_eV": 2.4, "direct_absorption_at_589_nm_per_μm": 0, "efficiency_of_an_ideal_solar_cell_0.5_μm_thick_by_direct_absorption_percent": 12.0}, "ground_state": {"method": "r²SCAN+U", "program": "dft", "energy_above_hull_meV_per_atom": 18, "magnetic_order": "ferromagnetic"}, "notes_on_the_results": {"notes": ["Every transition is moved up by 1.49 eV, which makes the least direct gap 2.35 eV, as in HSE06. The band gap in HSE06 is 1.91 eV, and without phonons nothing is absorbed between the two.", "The transition across r²SCAN+U's least direct gap, at Γ, is weak: its Kane energy 2|p|²/m is 0.10 eV, as a mean over polarisations. No transition at that point up to 3.0 eV higher has a mean Kane energy of 1 eV. But absorption is strong just above that gap, so the transition across the least direct gap doesn't describe the edge.", "The polarisations' onsets lie close together: their spread, from where one reaches 1 per μm to where all do, is 0.05 eV.", "Up to 9 eV, the mean ε₂, smoothed, has peaks of 2.5 at 2.5 eV and 7.2 at 6.7 eV.", "The mean index rises by 0.0354 from 656 to 486 nm, for an Abbe number of 45.6, which doesn't count, since the crystal absorbs at or near those wavelengths.", "Sunlight (AM1.5G) offers 16.7 mA/cm² above the band gap of 1.91 eV, of which a film 500 nm thick on a mirror, with no reflection at its front, absorbs 8.2 by direct transitions. With only the radiative loss of a perfect absorber with that gap, a film's efficiency would be 12.0%. With so indirect a gap a real film also absorbs with a phonon's help, as silicon does, and could be far more efficient. That is as uncertain as the absorption near the edge.", "The shift exceeds the gap that it corrects, so the strength of the absorption near the edge is uncertain. Where that absorption is strong, the index is uncertain too, even at long wavelengths. In a magnet one shift for all transitions is crude, and those within an ion's own shell, which colour many such crystals, are missing."]}, "run_times": {"this_property": ["HSE06 single point with band energies (24 atoms, 36 k-points, bands at 3 k-points, spin-polarised): 2.3 min on 16 vCPUs (AMD EPYC).", "r²SCAN+U single point with independent-particle optics, 2 runs (24 atoms, 144 k-points, spin-polarised): 65 s (1 k-point for the optics, 70 empty bands) and 11 min (104 empty bands) on 16 vCPUs (AMD EPYC).", "Together these used 3.9 vCPU-hours."]}}